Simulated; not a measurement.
{"fragment": "Ta((CH3)3CN)", "formula": "TaC4H9N", "face": "TaSi₂(10-12)", "about": "Part of a network of reactions for the thermal atomic layer deposition of TaSi2 on itself. The slab was cut from the crystal at rev-vdW-DF2's lattice (a = 4.800, c = 6.586 Å), and is 7.6 Å thick, with its lowest 52% of atoms held and Si outermost. In rev-vdW-DF2 it had the lowest surface energy of 24 endings of 6 low-index faces that aren't polar, each in its smallest cell, at chemical potentials midway between those of the film's equilibria with its two neighbouring solids. In rev-vdW-DF2's tests of this slab with Cl, CO and an adatom, a finer k-mesh than the energies' moved an energy of adsorption by up to 0.009 eV (0.6%), a wider cell (where the site was the same) by 0.01 eV (0.7%), and more held layers by 0.06 eV (3.8%), where the percentages are of those energies' mean size.", "method": "Plane-wave PAW DFT. rev-vdW-DF2 made the structures and vibrations, from starts that learned potentials proposed, and r²SCAN+rVV10, optB88-vdW and RPBE are single points on those structures. optB88-vdW is close kin to rev-vdW-DF2, so their agreement shows little, and RPBE has no dispersion, so it binds large fragments too weakly. A star marks what is adsorbed. Each fragment is alone in its cell on a clean face, where a film that grows is crowded and rough. Energies are electronic, with no zero-point energy unless they say so. The slab is Ta27Si60, with its lowest 45 atoms held, in a cell of 1.53 nm² by 25 Å, with a dipole correction. Its k-mesh is 2×2 shifted for structures and 3×3 shifted for energies, which are extrapolated from a Gaussian smearing of 0.2 eV. Each energy had a search for lower electronic states. rev-vdW-DF2's also tested for a magnet, and the other methods have spin only where it found one. Free molecules and solids were relaxed in rev-vdW-DF2 too, in cells and meshes of their own, and each method has one cutoff for them and the slab. Atoms count as bonded within 1.22 times the sum of their covalent radii plus 0.1 Å, and hollows of different stacking aren't told apart. Wavenumbers are with the slab held still, so by the reduced mass the stretch of a bond to one of its atoms is too low, by up to about half where that atom is much the lighter.", "search": "The learned potential PET-MAD relaxed 112 starts, which were made by docking it at random sites. It then tried 96 changes to the lowest. Another learned potential relaxed 144 more starts. DFT relaxed 5 of the proposed structures.", "known_errors": ["Against 9 binding energies of H, O and small molecules on Ru, Rh and Ir, derived from measurements, the mean absolute error was 0.33 eV (29% of the mean size) in rev-vdW-DF2, 0.49 (43%) in r²SCAN+rVV10, 0.33 (29%) in optB88-vdW and 0.29 (25%) in RPBE. In rev-vdW-DF2, all of them were too strong. RPBE's error is mostly that of NH₃ and two alkanes, which it binds too weakly or not at all. In rev-vdW-DF2, 7 differences between them of over 0.2 eV (0.61 on average) were 25% off, and 100% had the right sign. So rev-vdW-DF2 missed our pass mark (0.2 eV and 25%, with differences under 50% off and 85% right in sign). Trends between faces are barely tested. No measured case had a halogen, a precursor or a large ligand, or was on Mo or a compound.", "In all 26 whole reactions that were checked against tabulated enthalpies (of metal halides, carbonyls and RuO₄), all four methods put the way from the gaseous precursor to the film too far uphill, by a mean 1.6 to 1.9 eV a molecule (47% to 57% of the mean size). Their spread doesn't show this error, and how it's shared among the steps is unknown.", "A random 75 early fragments were searched again, about three times as hard and from another seed. In rev-vdW-DF2 that found a state over 0.1 eV lower (3% of a mean formation energy) in 6 of them, by at most 0.8 eV. The larger ones among them had had about 50 to 65 starts on PET-MAD, where later ones have 112."], "formation_energy_eV": {"reaction": "Ta(solid) + 4 CH4(g) + NH3(g) → Ta((CH3)3CN)* + 5 H2(g)", "rev-vdW-DF2": 1.77, "r²SCAN+rVV10": 1.87, "optB88-vdW": 1.73, "RPBE": 3.41, "range": "1.68 eV, 77% of their mean size (0.14 eV without RPBE)", "signs": "agree"}, "in_rev-vdW-DF2": {"bonded": "Ta to 4 Si and 2 Ta; N to 1 Si and 1 Ta", "bonds_to_the_slab_Å": {"Ta1–Si(s)": [2.47, 2.5, 2.65, 2.7], "Ta1–Ta(s)": [3.03, 3.11], "N15–Si(s)": [1.77], "N15–Ta(s)": [2.34]}, "own_bonds_Å": {"C2–C6": 1.53, "C6–C7": 1.53, "Ta1–C11": 2.59, "C6–C11": 1.54, "Ta1–N15": 2.13, "C6–N15": 1.51}, "bader_charge_e": -0.29, "bader_charges_e": {"Ta1": 0.98, "C2": 0.01, "C6": 0.34, "C7": 0.02, "C11": -0.08, "N15": -1.61}, "work_function_eV": {"clean": 4.94, "with_it": 3.83}, "d_band_centre_of_the_bonded_atoms_when_clean_eV": 0.62, "largest_move_of_a_slab_atom_Å": 0.29, "wavenumbers_cm-1": "47 73 87 119 132 159 207 229 273 282 314 343 386 412 474 504 640 757 887 888 906 924 992 1006 1152 1199 1210 1310 1350 1372 1420 1424 1427 1444 1454 1462 2742 2798 2930 2934 3000 3002 3004 3008 3011", "poses_and_their_eV_above_it_on_the_structures_mesh": [["Ta to 4 Si and 2 Ta; N to 1 Si and 1 Ta", 0.0], ["Ta to 5 Si and 2 Ta; N to 1 Si and 1 Ta", 0.21], ["Ta to 5 Si and 2 Ta; N to 1 Si", 0.42], ["Ta to 3 Si and 3 Ta; N to 1 Ta", 0.55]], "structure_Å": "Ta1 0.00 0.00 0.79; C2 -0.81 -3.28 2.99; H3 -1.39 -4.10 2.55; H4 0.24 -3.38 2.66; H5 -0.85 -3.39 4.08; C6 -1.39 -1.93 2.56; C7 -2.85 -1.81 2.99; H8 -2.93 -1.88 4.09; H9 -3.45 -2.62 2.55; H10 -3.28 -0.86 2.66; C11 -0.56 -0.79 3.19; H12 0.52 -0.88 2.93; H13 -0.97 0.21 2.91; H14 -0.59 -0.80 4.29; N15 -1.21 -1.74 1.08; Si(s) -0.11 0.03 -1.67; Ta(s) 0.65 2.59 -0.79; Ta(s) -2.50 -0.88 -0.68; Si(s) 1.72 -1.52 -0.63; Si(s) 2.40 0.83 0.02; Si(s) -1.75 1.63 0.09; Si(s) -1.02 -3.00 -0.14"}, "run_times": ["a search for a fragment's poses with the learned potential PET-MAD (102 atoms): 1,146 s on 16 vCPUs (Intel Xeon).", "relaxations with a learned potential, and not DFT (102 atoms): 37 s on one shared H100.", "rev-vdW-DF2 relaxation of a slab, 6 runs (87 to 102 atoms): 36 to 1,662 s each on 16 vCPUs (AMD EPYC, Intel Xeon).", "rev-vdW-DF2 single point on a slab, with a search for lower electronic states, 3 runs (87 to 102 atoms): 24 to 346 s each on 16 vCPUs (AMD EPYC).", "r²SCAN+rVV10 single point on a slab, with a search for lower electronic states, 2 runs (87 to 102 atoms): 135 to 966 s each on 16 vCPUs (AMD EPYC, Intel Xeon).", "optB88-vdW single point on a slab, with a search for lower electronic states, 2 runs (87 to 102 atoms): 43 to 106 s each on 16 vCPUs (AMD EPYC).", "RPBE single point on a slab, with a search for lower electronic states, 2 runs (87 to 102 atoms): 48 to 59 s each on 16 vCPUs (AMD EPYC).", "rev-vdW-DF2 force constants of an adsorbate by finite differences in the DFT code, 3 runs (102 atoms): 624 to 961 s each on 16 vCPUs (AMD EPYC, Intel Xeon)."]}